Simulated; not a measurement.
{"property": "adsorption energy", "adsorbate": "SiHCl3", "adsorbate_name": "trichlorosilane", "adsorbate_formula": "HCl3Si", "surface": "TiN(111), with a full layer of O in the places of the next N", "series": ["Adsorption of the chlorosilanes on TiN(111), with a full layer of O in the places of the next N, changing the number of Cl", "Adsorption of SiHCl3 on TiN(111), changing how the surface is ended"], "definition": "The energy of the slab with one adsorbate, less those of the relaxed clean slab and the free adsorbate, so that a negative one means binding. It has no zero-point, thermal or spin–orbit term.", "method": "Plane-wave PAW DFT, with a dipole correction and Gaussian smearing of 0.2 eV, extrapolated to none. r²SCAN+rVV10 relaxed the slabs at a cutoff of 570 eV with a shifted 2×2 mesh, and their energies are single points with a shifted 3×3 mesh. rev-vdW-DF2 and vdW-DF2 each relaxed the lowest structure and its references again, with no search of its own (so a looser form may be lower in it) and with the slab scaled to its own lattice, at 510 eV (570 for vdW-DF2). The free adsorbate is in a box, at Γ with 0.01 eV of smearing. The DFT code's cutoffs are the middle of a smooth edge, and its single points have its search for lower electronic states. The slab's runs have no spin.", "slab": "The slab was cut from the bulk crystal, with 7 atomic layers, of which 4 are Ti. The lowest 3 are held at the bulk's places. A held layer of O covers its back. Its cell has 48 Ti, 36 N and 24 O, and one adsorbate on one side, which is 1.08 per nm².", "search": "The learned potential PET-MAD with D3 and another learned potential proposed poses from 208 starts and 48 further moves. DFT took a few steps in 10 trials, and went on to relax 4. The search was for the whole molecule, and didn't look for its reactions, whose products may lie much lower. Starts were put in contact, so a barrier may lie between the gas and a structure here.", "known_errors": "This sort of face wasn't checked against measurements. On others r²SCAN+rVV10 mostly bound small adsorbates too strongly, with mean errors of 23% for atoms, radicals and CO on bare metals, 31% for other molecules there and 41% on bare conducting compounds. Against the RPA on its own structures, on Cu, Ru, Mo and TiN, r²SCAN+rVV10 bound molecules more strongly by 0.42 eV on average (44%, in 38 cases), and atoms and radicals by 0.45 eV (12%, in 17). rev-vdW-DF2 did so by 21% and 13%. In 70 random cases, two searches that were at least as thorough as this one differed by over 0.05 eV in five (by up to 1.2 eV, or about 50%), and in a sixth only one of them found a minimum with the molecule whole. So a lower structure is missed in a few per cent or more. In 25 cases, 1.3 to 2 times the area moved the energy by 0.02 eV on average (1%), and 0.19 at most. On ten metallic faces two more held layers moved CO's and O's energies by 0.06 eV on average (2%), and by 0.13 at most.", "notes": ["The full, ordered layer is an idealised ending."], "adsorption_energy_eV": {"r²SCAN+rVV10": -0.41, "rev-vdW-DF2": -0.35, "vdW-DF2": -0.39}, "agreement": "The 3 functionals agree on the sign. They span 0.06 eV, or 15% of r²SCAN+rVV10's value.", "in_r²SCAN+rVV10": {"geometry": {"about": "A bond here is a distance within 0.4 Å of the sum of two covalent radii, or 0.3 Å with H.", "binding": "No atom of it is within bonding distance of the surface, and it has no ordinary hydrogen bond.", "pair_that_comes_nearest_to_a_bond_ang": {"adsorbate Cl to surface Ti": 3.87}, "height_of_its_lowest_Cl_over_the_outermost_O_ang": 2.94, "its_most_changed_bonds_free_and_adsorbed_ang": {"Si–Cl": [[2.03, 2.031], [2.03, 2.031], [2.03, 2.031]], "Si–H": [[1.466, 1.466]]}, "largest_move_in_the_slab_but_for_H_ang": {"Ti": 0.01}, "shortest_distance_to_its_periodic_images_ang": 7.64}, "parts_of_the_energy_eV": {"straining_the_slab": 0.0, "straining_the_adsorbate": 0.0, "joining_the_two_in_those_shapes": -0.41}, "rVV10's_term_within_the_whole_eV": -0.33, "bader_charges_e": {"net_on_the_adsorbate's_atoms": 0.02}, "dipole_of_the_free_adsorbate_debye": 0.76, "work_function_clean_and_covered_eV": [5.64, 5.32], "d_band_centre_of_the_clean_site_from_the_fermi_level_eV": {"Ti": 0.69}, "vibrations": {"about": "Harmonic and unscaled. The slab is fixed. Modes against the surface are rough, and those under 100 cm⁻¹ aren't listed.", "free_per_cm": [2303, 805, 803, 595, 593, 489, 250, 173, 173], "adsorbed_per_cm": [2299, 801, 800, 588, 588, 488, 250, 173, 172], "change_of_zero_point_energy_on_adsorption_eV": 0.01}, "other_relaxed_structures": [{"binding": "No atom of it is within bonding distance of the surface, and it has no ordinary hydrogen bond.", "energy_from_the_same_zero_eV": -0.37}], "structure": {"about": "In Å, from the slab's nearest atom, with z along the outward normal.", "cell_ang": [[10.347, 0.0, 0.0], [-5.174, 8.961, 0.0], [0.0, 0.0, 30.0]], "adsorbate": ["Si 1.72 2.98 3.62", "H 1.72 2.99 5.09", "Cl 3.64 2.97 2.95", "Cl 0.78 4.65 2.95", "Cl 0.75 1.33 2.95"], "nearest_atoms_of_the_slab": ["O 0.00 0.00 0.00", "O 5.18 2.99 0.00", "O 0.00 5.98 0.00", "O 2.59 1.50 0.00", "O 2.59 4.48 0.00", "O 0.00 2.99 0.00", "Ti 3.46 3.00 -0.92", "Ti 0.87 1.51 -0.92", "Ti 0.87 4.50 -0.93", "O 5.18 0.00 0.00"]}}, "as_the_other_functionals_relaxed_it": {"rev-vdW-DF2": {"lattice_longer_by_percent": 0.1, "distance_from_its_Cl_to_Ti_ang": 3.96}, "vdW-DF2": {"lattice_longer_by_percent": 2.5, "distance_from_its_Cl_to_Ti_ang": 3.99}}, "orbital_levels_from_the_vacuum_eV": {"about": "An empty level within 1.2 eV of the vacuum is left out.", "r²SCAN+rVV10": {"free_adsorbate": {"highest_filled": -8.33}}}, "runs_below": "They are those on the slab with its adsorbate, and any that ran out of memory. The references' had like inputs, and are left out with their warnings. The first steps were stopped after six on purpose, which the DFT code can call a failure.", "run_times": ["relaxations with a learned potential, and not DFT (113 atoms): 13 s on one shared H100.", "search for poses with the learned potential PET-MAD-S 1.6.0 and D3 (113 atoms): 900 s on 16 vCPUs (AMD EPYC).", "r²SCAN+rVV10 first steps from several poses in the DFT code, 3 runs (113 atoms): 561 to 1,938 s each on 8 vCPUs (AMD EPYC, Intel Xeon).", "r²SCAN+rVV10 relaxation, 2 runs (113 atoms): 73 to 89 s each on 8 vCPUs (AMD EPYC).", "r²SCAN+rVV10 forces at displaced structures, for vibrations, in the DFT code (113 atoms): 2,875 s on 8 vCPUs (AMD EPYC).", "run in the DFT code that needed more memory, 2 runs: 558 to 1,030 s each on 8 vCPUs (AMD EPYC, Intel Xeon).", "r²SCAN+rVV10 single point (113 atoms): 767 s on 16 vCPUs (Intel Xeon).", "r²SCAN+rVV10 single point, 3 runs (113 atoms): 426 to 612 s each on 8 vCPUs (AMD EPYC, Intel Xeon).", "rev-vdW-DF2 relaxation (113 atoms): 117 s on 8 vCPUs (AMD EPYC).", "rev-vdW-DF2 single point (113 atoms): 140 s on 8 vCPUs (AMD EPYC).", "vdW-DF2 relaxation (113 atoms): 450 s on 8 vCPUs (Intel Xeon).", "vdW-DF2 single point (113 atoms): 139 s on 8 vCPUs (AMD EPYC)."]}